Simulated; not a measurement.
{"formula": "Cu3PO4", "space_group": "I-42m", "property": "surface energy and work function", "of": {"face": "(1 1 0)", "termination": "half a plane of Cu, with O at 0.32 Å beneath it as cut"}, "method": {"name": "r²SCAN on a slab", "program": "dft", "known_error": "In our r²SCAN tests, work functions were 0.2 eV too low on average and up to 0.7 (37 faces of 16 crystals), and five elements' mean surface energies within 21% of measurement; compounds' are untested."}, "notes": ["The surface stress is rough: in our test on one face of a metal, it went from 0.8 to 1.9 N/m with the mesh and the thickness.", "The cut leaves half of one plane on each side, and a face that ends in a whole plane can have very different values.", "The cut breaks 21.3 Cu–O (2.10 Å) bonds per nm², for the two new faces together.", "The slab is bare and stoichiometric. A learned potential (PET-OMat) chose its cut and starting positions, from which r²SCAN relaxed it, with its middle held. A reconstruction may have been missed, and no other thickness was tried.", "The remaining notes are on the crystal's structure and ground state.", "r²SCAN binds monovalent Cu in oxides too weakly against divalent Cu and the metal, by about 0.1 eV for each Cu atom in our test against measurement. So it makes Cu₂O unstable against CuO and Cu, though the real one is stable.", "r²SCAN puts Cu's and Ag's filled d levels too high, so such a compound's gap is typically 0.8 to 1.5 eV too narrow, and can close."], "caution": "Some of these results are doubtful; see the notes after them.", "values": {"surface_energy_J_per_m2": null, "work_function_eV": null, "tensile_surface_stress_averaged_over_directions_N_per_m": -0.6, "outer_atoms_move_out_from_slab_middle_A": {"Cu": -0.55}}, "structure": {"cell": {"a": 4.467, "c": 8.938}, "sites": [["Cu", "2a", 0, 0, 0], ["Cu", "4d", 0, 0.5, 0.25], ["P", "2b", 0, 0, 0.5], ["O", "8i", 0.3002, 0.3002, 0.1001]], "relaxed_in": "r²SCAN", "starting_structure": "a guess, made by putting other elements into a known structure and scaling its cell", "slab": {"atoms": 32, "thickness_A": 12.6, "surface_cell": {"a": 5.47, "b": 5.47, "gamma": 109.5}}}, "ground_state": {"method": "r²SCAN", "program": "dft", "energy_above_hull_meV_per_atom": 169, "magnetic_order": "none"}, "notes_on_the_results": {"notes": ["Relaxed in a learned potential, the crystal would itself distort in this face's cell. That may have lowered the surface energy by up to 0.23 J/m², so it isn't given as a value. The slab's free planes may have distorted too, so its other values are less sure.", "The crystal has next to no gap, but the slab has one of 0.46 eV, and its Fermi level is taken at the middle of that. So its levels are unreliable, and aren't given as values.", "The atoms of so soft a crystal can stay where the learned potential left them, with forces under the limit, so the outer atoms' moves are unsure.", "The remaining notes are on the crystal's structure and ground state.", "The crystal's relaxation moved far from the starting structure."]}, "run_times": {"this_property": ["The learned potential PET-OMat, first guess at the structure, which DFT may not use (8 atoms): 9 s on 4 vCPUs (AMD EPYC).", "The learned potential PET-OMat, screening and relaxations of candidate slabs, 3 runs (at most 112 atoms): from 2.3 min (1 face) to 12 min (12 faces) on 16 vCPUs (AMD EPYC), summing to 18 min.", "r²SCAN relaxation in a fixed cell, 4 runs (cell with vacuum): from 52 s (32 atoms, 49 k-points, 6 steps) to 4.3 min (48 atoms, 35 k-points, 15 steps) on 16 vCPUs (AMD EPYC), summing to 8.1 min.", "r²SCAN single point, 6 runs: from 31 s (8 atoms, 2,380 k-points) to 1.9 min (48 atoms, 70 k-points, cell with vacuum) on 16 vCPUs (AMD EPYC), summing to 7.0 min.", "r²SCAN single point, 2 runs (8 atoms): 40 s (2,100 k-points) and 94 s (2,210 k-points) on 4 vCPUs (AMD EPYC).", "r²SCAN single point with band energies, 2 runs (cell with vacuum): 49 s (32 atoms, 100 k-points, bands at 38 k-points) and 2.8 min (48 atoms, 70 k-points, bands at 29 k-points) on 16 vCPUs (AMD EPYC).", "Together these used 10 vCPU-hours.", "These runs were for 4 cuts of its faces together."]}}